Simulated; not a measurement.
{"formula": "Ba2Fe2Si2C", "space_group": "C2/m", "property": "plasma frequency and Fermi velocity", "method": {"name": "r²SCAN", "program": "The DFT code and BoltzTraP2 26.3.1", "known_error": "In our tests on 28 metals, its plasma frequencies missed the measured ones by 13% in the median and were mostly too high, most of all in the magnets Fe and FeSn, at 1.7 and 2.6 times the measured."}, "notes": ["BoltzTraP2 interpolated the bands from 418 irreducible k-points. The sums over the Fermi surface are at 300 K, without spin–orbit coupling. The plasma frequency is Drude's, unscreened. All electrons are taken to have one mean free path λ, which isn't calculated. Correlations that make electrons heavier are left out.", "These are the figures of the magnetic order that is given, and can change much with that order.", "The remaining notes are on the crystal's structure and ground state.", "r²SCAN puts the magnetic metals Cr, Fe and Co too low in energy beside many of their compounds, so one that has been made can seem unstable, most of all where that element is among its competing phases.", "r²SCAN can give a metal moments that are too large, or that the real one lacks, and can choose the wrong order."], "values": {"plasma_frequency_eV": 2.29, "rms_fermi_velocity_1e5_m_per_s": 2.89, "resistivity_times_mean_free_path_1e-16_ohm_m2": 29.3, "lowest_plasma_frequency_eV": 1.08, "highest_plasma_frequency_eV": 3.19, "resistivity_times_mean_free_path_along_best_axis_1e-16_ohm_m2": 16.3, "resistivity_times_mean_free_path_along_worst_axis_1e-16_ohm_m2": 119}, "structure": {"cell": {"a": 11.505, "b": 4.146, "c": 7.723, "beta": 124.62}, "sites": [["Ba", "4i", 0.4435, 0, 0.6866], ["Fe", "4i", 0.1763, 0, 0.0657], ["Si", "4i", 0.2156, 0, 0.8029], ["C", "2a", 0, 0, 0]], "relaxed_in": "r²SCAN", "starting_structure": "a calculated one from the Alexandria database"}, "ground_state": {"method": "r²SCAN", "program": "dft", "energy_above_hull_meV_per_atom": 158, "magnetic_order": "antiferromagnetic"}, "notes_on_the_results": {"notes": ["The plasma frequency is 3.19 eV along b, 2.12 at 6° from a and 1.08 at 6° from the normal to the ab plane, with a root mean square of 2.29. On their own k-mesh, these sums have 0.52 states per eV and atom at the Fermi level.", "The resistivity times λ is 16.3 × 10⁻¹⁶ Ω m² along b, 30.7 at 5° from a and 119 at 5° from the normal to the ab plane, with a harmonic mean of 29.3."]}, "run_times": {"this_property": ["r²SCAN single point with band energies, 3 runs (7 atoms, 672 k-points, spin-polarised): from 33 s (bands at 137 k-points) to 36 s (bands at 418 k-points) on 16 vCPUs (AMD EPYC), summing to 1.7 min.", "BoltzTraP2, band interpolation and Boltzmann transport, 2 runs (7 atoms, 8 bands): 3 s (137 irreducible k-points) and 3 s (418 irreducible k-points) on 4 vCPUs (AMD EPYC).", "Together these used 28 vCPU-minutes."]}}